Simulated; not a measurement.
{"material": "amorphous Si₇₉N₁₄H₇ at 2.344 g/cm³", "nominal_atomic_percent": {"H": 7.0, "N": 14.0, "Si": 79.0}, "how_its_cells_were_made": "Learned potentials (NEPs) cooled 6 melts of about 105 atoms (starting temperature 2900 to 3200 K) at 6.4 to 440 K/ps, at the stated density. Of several coolings of each, the amorphous one of lowest energy was annealed by the learned potential PET-MAD. The amorphous ones were 5 from NEP89 and 1 from the NEP fitted to PBEsol. VASP, in r²SCAN+rVV10 without spin, then relaxed each glass's atoms at 0 K. Springs hindered gas molecules from forming while it was hot. The density is an input. So fast a quench leaves far more dangling bonds than a real film has, and the composition may really crystallise or unmix.", "cell": "Number 3 of 6. One cell's values scatter about the glass's.", "atoms_in_the_cell": {"H": 7, "N": 15, "Si": 83}, "structure": {"method": "A learned potential's quench, last relaxed in r²SCAN+rVV10 by our DFT code.", "cubic_cell_side_angstrom": 12.176, "positions_angstrom": {"H": [[9.58, 10.52, 10.76], [4.57, 7.97, 8.66], [7.42, 11.91, 9.32], [4.63, 6.76, 0.85], [0.53, 8.14, 0.68], [2.36, 6.35, 11.94], [3.74, 8.47, 10.36]], "N": [[1.84, 9.97, 11.04], [0.03, 10.69, 0.86], [6.22, 5.41, 4.6], [6.69, 3.71, 6.74], [10.26, 8.72, 0.17], [6.51, 2.22, 9.21], [6.65, 8.02, 3.18], [1.82, 0.44, 0.02], [4.26, 2.39, 7.57], [5.98, 6.39, 7.25], [4.07, 7.03, 4.09], [11.92, 11.76, 10.36], [9.53, 0.64, 11.82], [3.78, 1.49, 10.14], [4.06, 4.7, 6.04]], "Si": [[4.87, 0.5, 2.66], [10.82, 8.13, 10.82], [6.98, 9.28, 11.17], [4.45, 4.22, 11.17], [2.63, 10.03, 5.11], [5.9, 4.09, 3.43], [11.35, 6.27, 6.5], [8.75, 6.08, 9.96], [0.19, 5.06, 10.11], [2.07, 8.48, 6.74], [9.25, 4.23, 8.67], [10.14, 11.84, 10.47], [8.87, 3.62, 1.28], [10.15, 10.26, 4.3], [5.8, 7.09, 4.34], [0.87, 3.22, 6.77], [9.31, 2.37, 11.46], [0.05, 11.66, 8.59], [7.08, 0.82, 5.93], [3.12, 3.38, 0.68], [1.41, 0.95, 7.36], [11.23, 8.44, 3.34], [0.37, 4.92, 2.73], [10.55, 5.8, 11.49], [3.49, 5.17, 9.27], [9.63, 10.1, 6.58], [9.72, 6.66, 3.28], [1.23, 1.28, 1.51], [1.33, 6.57, 5.6], [0.84, 3.5, 0.97], [5.76, 5.03, 6.22], [1.96, 6.49, 10.5], [6.59, 1.78, 3.83], [8.61, 10.53, 2.41], [1.04, 7.24, 3.4], [6.15, 7.94, 6.46], [6.68, 10.61, 9.19], [3.54, 3.74, 3.06], [0.87, 11.27, 11.63], [8.31, 2.21, 9.38], [4.38, 11.49, 6.01], [7.03, 5.02, 1.6], [11.73, 11.94, 4.22], [3.22, 3.81, 7.27], [5.56, 5.88, 0.07], [8.46, 3.84, 6.58], [10.01, 12.05, 7.98], [0.92, 8.63, 10.29], [9.25, 1.56, 6.45], [6.01, 2.3, 7.51], [5.25, 6.63, 8.81], [4.56, 10.22, 2.31], [7.81, 7.19, 2.18], [4.23, 9.21, 6.98], [10.51, 5.26, 1.61], [3.24, 5.53, 4.71], [3.52, 9.92, 10.63], [5.4, 2.18, 10.55], [9.51, 0.25, 1.36], [9.28, 8.19, 9.1], [8.74, 1.89, 2.82], [6.58, 9.8, 3.36], [9.87, 5.15, 5.1], [6.55, 10.73, 5.59], [10.86, 8.32, 7.43], [10.48, 1.72, 4.43], [11.54, 4.55, 8.07], [11.49, 3.42, 11.38], [0.57, 9.4, 8.17], [2.79, 1.46, 3.35], [5.43, 0.57, 0.31], [6.69, 7.01, 10.6], [11.75, 3.69, 4.66], [8.62, 8.9, 0.71], [1.74, 0.05, 5.13], [7.61, 9.43, 7.41], [3.17, 8.43, 3.42], [5.17, 10.41, 0.04], [11.64, 9.08, 1.16], [4.38, 11.0, 8.64], [3.49, 1.08, 8.47], [11.71, 11.99, 1.94], [3.31, 1.21, 11.81]]}}, "density": {"method": "It's an input.", "g_per_cm3": 2.34}, "pressure": {"method": "The static pressure at that density, in r²SCAN+rVV10 by our DFT code.", "known_error": "It was within 1.5 GPa of VASP's in 19 films. It depends on the quench, and isn't a prediction of a deposited film's stress.", "gpa": 0.3}, "thermal_conductivity": {"method": "Calculated by the harmonic theory of Allen and Feldman, in r²SCAN+rVV10 without spin, by our plane-wave PAW DFT code. That relaxed the cell's atoms again at its volume, to 0.003 eV/Å, and found its force constants by perturbation theory, at 500 eV and the k-point (¼, ¼, ¼). They were interpolated to 4×4×4 wavevectors. The long-ranged forces of the Born charges are left out in this cell, where the filled and empty levels at that k-point, which may be a defect's, lie within 0.5 eV, and the levels there are smeared by 0.05 eV. A mode's diffusivity sums its couplings to the others by the heat flux, and we gave that sum's delta function a Gaussian's standard deviation of 1.2 meV, which is four spacings of the lower half of the modes. The modes have Bose–Einstein statistics, and the structure is frozen at every temperature. Anharmonicity, the long free paths of sound waves, any electrons' heat and a film's interfaces are left out.", "known_error": "It failed its check, and can read far too low. For 17 films of silicon nitride, silicon and carbon at room temperature, it gave a median 0.7 of the measured value, and 0.4 to 1.0 for eight in ten. It told them apart no better than one constant does. Hydrogenated silicon came out at a third of the measured value, and a bulk diamond-like carbon at under a tenth. Three carbon films read 0.8 to 1.5 at room temperature, and 0.4 to 0.9 at 100 K.", "cautions": ["Some of these results are doubtful; see the notes after them."], "at_300_k_w_per_m_k": 0.692, "along_x_y_and_z_at_300_k_w_per_m_k": [0.684, 0.69, 0.704], "by_temperature_w_per_m_k": {"100 K": 0.398, "150 K": 0.533, "200 K": 0.613, "250 K": 0.662, "300 K": 0.692, "400 K": 0.727, "500 K": 0.744, "600 K": 0.754}, "notes_on_the_results": {"cautions": ["In this cell, halving or doubling the Gaussian changes the value at 100 K by 13%."]}}, "run_times": ["r²SCAN+rVV10 relaxation, perturbation theory and Allen–Feldman sums in our DFT code (105 atoms): 705 s on 16 vCPUs (AMD EPYC)."]}